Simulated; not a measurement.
{"formula": "Sr2LuCrO6", "space_group": "C2/m", "property": "Bader charges", "method": {"name": "r²SCAN+U (U = 1 eV on Cr), with Bader's analysis of the density", "program": "our DFT code", "known_error": "In our tests on over 100 crystals, our DFT code's and VASP's mean charges of an element differed by 0.01 e in the median, and by about 0.3 e at most, in perchlorates, where our DFT code's match a calculation with all the electrons."}, "notes": ["Sites are numbered by element in the order of the structure's list, and are given only where an element's atoms differ by 0.05 e or more.", "A Bader charge is not an oxidation state: in a salt it's usually smaller, and in an alloy it also counts how the atoms share the space.", "Our own script averages the atoms' charges, and gives any maximum of the density on a bond between two like atoms of a non-metal or metalloid to those atoms.", "The remaining notes are on the crystal's structure and ground state.", "r²SCAN+U can choose the wrong magnetic order, or give one to a crystal that really has none.", "With a U, an order of the d orbitals can distort a crystal far more than it really does."], "structure": {"cell": {"a": 9.684, "b": 5.676, "c": 5.712, "beta": 125.81}, "sites": [["Sr", "4i", 0.2479, 0, 0.7423], ["Lu", "2a", 0, 0, 0], ["Cr", "2d", 0, 0.5, 0.5], ["O", "4i", 0.2732, 0, 0.2144], ["O", "8j", 0.0316, 0.2643, 0.2988]], "relaxed_in": "r²SCAN+U (U = 1 eV on Cr)", "starting_structure": "a calculated one from the Alexandria database"}, "values": {"mean_charges_e": {"Sr": 1.62, "Lu": 2.15, "Cr": 2.24, "O": -1.27}, "charges_of_unlike_sites_e": {"O1": -1.22, "O2": -1.3}, "mean_basin_volumes_Å3": {"Sr": 16.1, "Lu": 11.1, "Cr": 6.2, "O": 13.0}}, "ground_state": {"method": "r²SCAN+U", "program": "our DFT code", "energy_above_hull_meV_per_atom": 92, "magnetic_order": "ferromagnetic"}, "notes_on_the_results": {"notes": ["The remaining notes are on the crystal's structure and ground state.", "The crystal's relaxation began in space group Fm-3m with 10 atoms in the primitive cell, and didn't keep that symmetry.", "In our tests on oxides of tetravalent or pentavalent Cr, so narrow a gap in r²SCAN with a U was typically a quarter of HSE06's. So it may be several times too narrow, though the only one that we could set against measurement was too wide."]}, "run_times": {"this_property": ["Our DFT code, r²SCAN+U single point with Bader charges (40 atoms, 128 k-points, spin-polarised): 2.6 min on 16 vCPUs (Intel Xeon)."]}}